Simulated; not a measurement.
{"formula": "C8H12Cu2O8P2", "space_group": "P2_1/c", "property": "effective masses", "method": {"name": "r²SCAN+rVV10 without spin–orbit coupling or phonons, as the bare bands' conductivity masses, averaged over each edge's carriers at 300 K", "program": "The DFT code and BoltzTraP2 26.3.1"}, "notes": ["A carrier's mass is the harmonic mean over directions.", "The distance to the next band is the least at one k-point, among the states within 0.1 eV of the edge.", "The masses are averaged over magnetic domains.", "A density-of-states mass is that of one band with both spins which would hold as many carriers.", "The moments are held in their order, which a real crystal may have lost at 300 K. Another order, even of nearly the same energy, can halve or double a heavy mass.", "Values are capped at 50 mₑ. A heavier mass is only rough, and the interpolation's noise can make it far too light.", "Coordinates of k are in the reciprocal axes of the conventional cell.", "The remaining notes are on the crystal's structure and ground state.", "r²SCAN binds monovalent Cu in oxides too weakly against divalent Cu and the metal, by about 0.1 eV for each Cu atom in our test against measurement. So it makes Cu₂O unstable against CuO and Cu, though the real one is stable.", "Without a U, the gap in r²SCAN+rVV10 of a compound with moments on an open d shell can be several times too narrow.", "r²SCAN+rVV10 can choose the wrong magnetic order, or give one to a crystal that really has none."], "caution": "Some of these results are doubtful; see the notes after them.", "structure": {"cell": {"a": 10.708, "b": 7.489, "c": 7.328, "beta": 93.03}, "sites": [["Cu", "4e", 0.0349, 0.1884, 0.0663], ["H", "4e", 0.1786, 0.0739, 0.3057], ["H", "4e", 0.1728, 0.5604, 0.6412], ["H", "4e", 0.3052, 0.0644, 0.8515], ["H", "4e", 0.3149, 0.6697, 0.3324], ["H", "4e", 0.3779, 0.2596, 0.5984], ["H", "4e", 0.4523, 0.6984, 0.6141], ["C", "4e", 0.3029, 0.5462, 0.2536], ["C", "4e", 0.4033, 0.5238, 0.1205], ["C", "4e", 0.4313, 0.1457, 0.5545], ["C", "4e", 0.4728, 0.6691, 0.0636], ["P", "4e", 0.1444, 0.5462, 0.1563], ["O", "4e", 0.0598, 0.506, 0.3146], ["O", "4e", 0.1193, 0.7281, 0.0645], ["O", "4e", 0.1318, 0.1046, 0.5138], ["O", "4e", 0.1884, 0.0663, 0.1718]], "relaxed_in": "r²SCAN+rVV10", "starting_structure": "a measured one from the Crystallography Open Database"}, "values": {"electron_mass_mₑ": 31, "electron_masses_by_direction_mₑ": {"along b": 14, "along c": "over 50", "normal to the bc plane": "over 50"}, "electron_density_of_states_mass_mₑ": 7.7, "effective_density_of_conduction_states_at_300_K_per_cm3": 5.4e+20, "conduction_bottom_at": "zone-boundary point k = (0.5, 0, −0.5)", "distance_to_the_next_conduction_band_of_its_spin_eV": 0.02, "distance_to_the_conduction_bottom_of_the_other_spin_eV": 0.1, "hole_mass_mₑ": 4.5, "hole_masses_by_direction_mₑ": {"along b": 3.0, "along c": 4.3, "normal to the bc plane": 9.2}, "hole_density_of_states_mass_mₑ": 2.7, "effective_density_of_valence_states_at_300_K_per_cm3": 1.1e+20, "valence_top_at": "zone-boundary point k = (0.5, 0, 0)", "distance_to_the_next_valence_band_of_its_spin_eV": 0.15, "distance_to_the_valence_top_of_the_other_spin_eV": 0.05}, "ground_state": {"method": "r²SCAN+rVV10", "program": "dft", "energy_above_hull_meV_per_atom": 118, "magnetic_order": "ferrimagnetic", "kind_of_order_is_decided_in_this_method": false}, "notes_on_the_results": {"notes": ["Electrons, whose edge lies at the zone-boundary point k = (0.5, 0, −0.5): 14.4 mₑ along b, 55 along c and 120 normal to the bc plane, with a harmonic mean of 31.4. Their density-of-states mass, that of one band with both spins which would hold as many carriers as all their valleys do, is 7.74 mₑ. At the edge's own wavevector, the next band of its spin lies 0.12 eV higher. Among the states within 0.1 eV of the edge, that vertical distance falls to about 0.02 eV. The other spin's edge lies about 0.10 eV higher.", "The gap of these bands, 1.36 eV, is well under HSE06's, 3.00, but HSE06 can overstate the gaps of such compounds, so either may be the nearer.", "The remaining notes are on the crystal's structure and ground state.", "The magnetic order is undecided, since the lowest states are too close to rank with confidence.", "The gap depends on the order: in r²SCAN+rVV10 and on the same k-points, another state, with opposed spins and no net moment, has a gap that is 0.07 eV wider."], "on_the_method": {"known_error": "We have no test on magnets or on bands as narrow as its electrons' and holes', whose masses depend strongly on the functional, and whose real carriers often hop as small polarons."}}, "run_times": {"this_property": ["r²SCAN+rVV10 single point with band energies, 5 runs (64 atoms, 72 k-points, spin-polarised): from 2.3 min (bands at 21 k-points) to 9.5 min (bands at 320 k-points) on 16 vCPUs (AMD EPYC), summing to 31 min.", "BoltzTraP2, band interpolation and Boltzmann transport (64 atoms, 10 bands, 323 irreducible k-points): 5 s on 4 vCPUs (Intel Xeon).", "Together these used 8.2 vCPU-hours."]}}